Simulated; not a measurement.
{"material": "Hf0.5Zr0.5O2 with La on 3.12% of the cation sites and P on 3.12% of the cation sites, stress-free", "series": ["Hf0.5Zr0.5O2 with 1 La on cation sites and 1 X on cation sites, in a cell of 32 formula units, stress-free: the element X changes", "Hf0.5Zr0.5O2 with 1 X on cation sites and 1 P on cation sites, in a cell of 32 formula units, stress-free: the element X changes", "Fluorite oxides with 1 La on cation sites and 1 P on cation sites, in a cell of 32 formula units, stress-free: the host changes", "Hf0.5Zr0.5O2 with n La on cation sites and n P on cation sites, in a cell of 32 formula units, stress-free: the number n changes"], "method": "Plane-wave PAW DFT in our DFT code, with static nuclei, in a neutral periodic cell of 32 formula units, Hf15Zr15LaPO64. Structures were searched with the learned potential PET-MAD, which also proposed the steps, and relaxed on r²SCAN+rVV10's forces at the k-point (¼, ¼, ¼). Values in r²SCAN, PBEsol and LDA are each relaxed again in that functional, on its own lattice, and HSE06's are single points on the r²SCAN+rVV10 structures. Energies, gaps and charges are taken on four k-points that include Γ, after a search for lower electronic states, which also tries spin in the main method, and in the others if the gap is narrow. A gap is between the last filled and the first empty level there, a defect's included. The smooth cutoff is centred at 570 eV, or 510 eV in HSE06. The cell's edges are free and its angles held, but for the monoclinic phase's own. The polar phase's long axis is a, its polar and spacer layers alternate along b, and its polar axis is c. Space groups are those of the pure oxides. Each phase was tested for a plateau by relaxing its atoms further, towards 0.001 eV/Å, and then its cell if they moved, and any fall of over 0.5 meV per formula unit was kept. The cations are in one fixed quasi-random arrangement. Coordinations are Hoppe's effective ones, with their weighted bond lengths. The search for the tetragonal phase leans against forms in which Hf and Zr lose their eighth bond, and of two searches for a sevenfold phase, one that keeps it whole is preferred to one that half collapses. Two cells' levels are lined up by the mean electrostatic potential at their O atoms. There is no vibrational, surface or interface energy.", "known_errors": ["The checks against measurements give mean differences, for r²SCAN+rVV10 unless another method is named. Our marks were set beforehand. A value's is in brackets, and changes between compositions or stresses have to be within 50% of their size, with 80% going the right way.", "The polar phase's lattice constants, against measured ones of HfO2 with Ce, Y or Zr and of ZrO2: 0.6% off on 16 values (mark 1%). This met our marks.", "The HSE06 gap, against a film of Hf0.5Zr0.5O2: 6% too high on 1 value (mark 10%). This met our marks.", "The tetragonal phase's energy over the monoclinic's at 0 K, against the heats of that change in hot HfO2 and ZrO2: 28% too high on 2 values (mark 30%); the change is 98% off. This missed our marks.", "Whether the dopants with which one lab found a high remanent polarisation (Y, La, Sr, Ba, Nd, Sm and Er) favour polar over monoclinic HfO2, at 6.25%, more than those with a low one (Al, Ga, In, Mg, Co and Ni): 42 of 42 pairs go the right way. This met our marks. The order within either group wasn't tested.", "Which way HfO2's phases move with more Y, Sr, Ba, Mg or Ce, against experiment: 5 of 6 go the right way. This met our marks. The wrong one is Mg's.", "Other dopants weren't checked, nor the effects of vacancies or strain.", "VASP's r²SCAN+rVV10 differs by 6% on 23 energies (of 36 meV per formula unit on average).", "In undoped crystals, on 33 energies (of 47 meV per formula unit on average), the differences from the RPA are 6% for r²SCAN+rVV10, 33% for r²SCAN, 13% for PBEsol, 35% for LDA and 50% for HSE06.", "A doped cell's stress-free phases are searched twice, the second time harder. So a lower form may remain.", "Another quasi-random arrangement of the dopants changed 84 energies between phases by 24% on average, and 28 meV per formula unit at most."], "energy_over_the_polar_phase_meV_per_formula_unit": {"monoclinic (P2₁/c)": {"r²SCAN+rVV10": -14.5, "r²SCAN": -31.7, "PBEsol": -32.6, "LDA": -19.6, "HSE06": -44.6, "methods_agree_on_the_sign": "yes"}, "antipolar orthorhombic (Pbca)": {"r²SCAN+rVV10": 7.0, "r²SCAN": 9.3, "PBEsol": 7.0, "LDA": 7.1, "HSE06": 10.3, "methods_agree_on_the_sign": "yes"}, "tetragonal (P4₂/nmc)": {"r²SCAN+rVV10": -25.4, "r²SCAN": -22.2, "PBEsol": -24.8, "LDA": -37.1, "HSE06": -24.6, "methods_agree_on_the_sign": "yes"}}, "lowest_of_these": {"r²SCAN+rVV10": "tetragonal", "r²SCAN": "monoclinic", "PBEsol": "monoclinic", "LDA": "tetragonal", "HSE06": "monoclinic", "note": "In r²SCAN+rVV10 a cell that isn't counted as its phase lies lower still: the Pbcn start's end."}, "r²SCAN+rVV10_over_the_polar_phase_in_two_other_quasi_random_arrangements_searched_once_meV_per_formula_unit": [{"monoclinic": -17.2, "antipolar": 25.2, "tetragonal": -16.2}, {"monoclinic": -38.2, "antipolar": -2.5, "tetragonal": -30.5}], "changes": {"from": "Hf0.5Zr0.5O2, stress-free", "the monoclinic (P2₁/c) phase's energy over the polar phase's, in meV per formula unit": {"r²SCAN+rVV10": 24.4, "r²SCAN": 24.0, "PBEsol": 23.8, "LDA": 24.6, "HSE06": 21.0, "methods_agree_on_the_sign": "yes"}, "the antipolar orthorhombic (Pbca) phase's energy over the polar phase's, in meV per formula unit": {"r²SCAN+rVV10": 23.8, "r²SCAN": 22.3, "PBEsol": 21.0, "LDA": 23.0, "HSE06": 20.8, "methods_agree_on_the_sign": "yes"}, "the tetragonal (P4₂/nmc) phase's energy over the polar phase's, in meV per formula unit": {"r²SCAN+rVV10": -79.3, "r²SCAN": -78.6, "PBEsol": -75.3, "LDA": -76.3, "HSE06": -78.8, "methods_agree_on_the_sign": "yes"}, "the polar phase's gap, in eV": {"r²SCAN+rVV10": -0.3, "r²SCAN": -0.29, "PBEsol": -0.27, "LDA": -0.3, "HSE06": -0.31, "methods_agree_on_the_sign": "yes"}, "the polar phase's last filled and first empty levels, in eV": {"HSE06": [0.16, -0.15]}}, "phases": {"polar orthorhombic (Pca2₁)": {"search": "PET-MAD relaxed 51 starts, of which 51 kept this phase, and r²SCAN+rVV10 refined 2.", "r²SCAN+rVV10": {"a_b_c_A": [5.272, 5.054, 5.1], "volume_per_cation_site_A3": 33.97, "by_element": {"La": {"coordination": 6.8, "bond_A": 2.381, "bader_charge_e": 2.15}, "Hf": {"coordination": 6.6, "bond_A": 2.126, "bader_charge_e": 2.73}, "Zr": {"coordination": 6.5, "bond_A": 2.14, "bader_charge_e": 2.69}, "P": {"coordination": 4.0, "bond_A": 1.567, "bader_charge_e": 3.84}, "O": {"coordination": 3.2, "bond_A": 2.098, "bader_charge_e": -1.36}}, "mean_anion_shifts_from_fluorite_A": {"tetragonal_along_a": 0.358, "polar_along_c": 0.256, "antipolar_along_c": 0.295}, "rms_shift_from_the_pure_phase_A": 0.2}, "r²SCAN": {"a_b_c_A": [5.291, 5.066, 5.116]}, "PBEsol": {"a_b_c_A": [5.263, 5.048, 5.094]}, "LDA": {"a_b_c_A": [5.215, 5.009, 5.051]}, "gap_eV": {"r²SCAN+rVV10": 4.28, "r²SCAN": 4.29, "PBEsol": 3.76, "LDA": 3.75, "HSE06": 5.41}}, "monoclinic (P2₁/c)": {"search": "PET-MAD relaxed 51 starts, of which 51 kept this phase, and r²SCAN+rVV10 refined 3.", "r²SCAN+rVV10": {"a_b_c_A": [5.322, 5.151, 5.188], "angles_deg": [90.0, 90.0, 98.4], "volume_per_cation_site_A3": 35.18, "by_element": {"La": {"coordination": 6.6, "bond_A": 2.353, "bader_charge_e": 2.15}, "Hf": {"coordination": 6.6, "bond_A": 2.124, "bader_charge_e": 2.72}, "Zr": {"coordination": 6.5, "bond_A": 2.135, "bader_charge_e": 2.68}, "P": {"coordination": 4.0, "bond_A": 1.56, "bader_charge_e": 3.85}, "O": {"coordination": 3.2, "bond_A": 2.096, "bader_charge_e": -1.36}}}, "r²SCAN": {"a_b_c_A": [5.355, 5.173, 5.184], "angles_deg": [90.0, 90.0, 98.5]}, "PBEsol": {"a_b_c_A": [5.319, 5.15, 5.18], "angles_deg": [90.0, 90.0, 98.8]}, "LDA": {"a_b_c_A": [5.258, 5.102, 5.148], "angles_deg": [90.0, 90.0, 98.7]}, "gap_eV": {"r²SCAN+rVV10": 4.3, "r²SCAN": 4.32, "PBEsol": 3.75, "LDA": 3.75, "HSE06": 5.4}, "last_filled_and_first_empty_levels'_shifts_from_the_polar_phase_eV": {"HSE06": [-0.03, -0.04]}}, "antipolar orthorhombic (Pbca)": {"search": "PET-MAD relaxed 51 starts, of which 51 kept this phase, and r²SCAN+rVV10 refined 3.", "r²SCAN+rVV10": {"a_b_c_A": [5.27, 5.03, 5.105], "volume_per_cation_site_A3": 33.83, "by_element": {"La": {"coordination": 6.8, "bond_A": 2.367, "bader_charge_e": 2.15}, "Hf": {"coordination": 6.7, "bond_A": 2.132, "bader_charge_e": 2.73}, "Zr": {"coordination": 6.6, "bond_A": 2.143, "bader_charge_e": 2.69}, "P": {"coordination": 3.9, "bond_A": 1.559, "bader_charge_e": 3.83}, "O": {"coordination": 3.2, "bond_A": 2.102, "bader_charge_e": -1.36}}}, "r²SCAN": {"a_b_c_A": [5.281, 5.045, 5.12]}, "PBEsol": {"a_b_c_A": [5.262, 5.025, 5.098]}, "LDA": {"a_b_c_A": [5.219, 4.985, 5.054]}, "gap_eV": {"r²SCAN+rVV10": 4.15, "r²SCAN": 4.16, "PBEsol": 3.64, "LDA": 3.63, "HSE06": 5.29}, "last_filled_and_first_empty_levels'_shifts_from_the_polar_phase_eV": {"HSE06": [0.07, -0.05]}}, "tetragonal (P4₂/nmc)": {"search": "PET-MAD relaxed 51 starts, of which 51 kept this phase, and r²SCAN+rVV10 refined 4.", "r²SCAN+rVV10": {"a_b_c_A": [5.206, 5.088, 5.082], "volume_per_cation_site_A3": 33.65, "by_element": {"La": {"coordination": 7.8, "bond_A": 2.407, "bader_charge_e": 2.15}, "Hf": {"coordination": 6.4, "bond_A": 2.13, "bader_charge_e": 2.74}, "Zr": {"coordination": 6.6, "bond_A": 2.144, "bader_charge_e": 2.7}, "P": {"coordination": 4.0, "bond_A": 1.562, "bader_charge_e": 3.87}, "O": {"coordination": 3.1, "bond_A": 2.106, "bader_charge_e": -1.37}}, "rms_shift_from_the_pure_phase_A": 0.23, "share_of_Hf_and_Zr_with_eight_bonds_of_those_that_vacancies_allow": 0.87}, "r²SCAN": {"a_b_c_A": [5.234, 5.099, 5.097]}, "PBEsol": {"a_b_c_A": [5.191, 5.082, 5.076]}, "LDA": {"a_b_c_A": [5.118, 5.044, 5.033]}, "gap_eV": {"r²SCAN+rVV10": 4.69, "r²SCAN": 4.68, "PBEsol": 4.15, "LDA": 4.13, "HSE06": 5.85}, "last_filled_and_first_empty_levels'_shifts_from_the_polar_phase_eV": {"HSE06": [-0.27, 0.17]}}, "non-polar orthorhombic (Pbcn)": {"search": "PET-MAD relaxed 67 starts, of which 61 kept this phase, and r²SCAN+rVV10 refined 3.", "not_found": "In r²SCAN+rVV10 it relaxed to a structure nearer to the tetragonal phase. It ended 0.28 Å rms from the pure tetragonal phase, with 0 atoms over 0.7 Å from its sites, and 18% of the way to the antipolar phase. That end lies at -29.3 meV per formula unit from the polar phase."}}, "r²SCAN+rVV10_structure_of_the_polar_phase": {"cell_A": [[10.544, 0.0, 0.0], [0.0, 10.108, 0.0], [0.0, 0.0, 10.201]], "fractional_positions": {"La": "0.0094 0.9991 0.0075", "Hf": "0.0187 0.0104 0.4971; 0.9870 0.2434 0.7525; 0.0096 0.5173 0.5015; 0.9816 0.7467 0.2526; 0.2710 0.2317 0.5080; 0.2571 0.7392 0.4898; 0.4913 0.2458 0.2541; 0.4846 0.2395 0.7524; 0.5173 0.5127 0.9936; 0.5241 0.4977 0.5059; 0.4826 0.7458 0.2367; 0.7341 0.0118 0.7504; 0.7694 0.2506 0.0014; 0.7692 0.2409 0.5038; 0.7648 0.7412 0.9932", "Zr": "0.9834 0.2460 0.2569; 0.0186 0.5249 0.0007; 0.9835 0.7434 0.7427; 0.2359 0.0160 0.2542; 0.2368 0.0037 0.7468; 0.2624 0.2449 0.9933; 0.2339 0.5076 0.7456; 0.2669 0.7392 0.9959; 0.5128 0.0107 0.9970; 0.5147 0.0016 0.4944; 0.4821 0.7409 0.7399; 0.7352 0.0145 0.2441; 0.7313 0.5148 0.2475; 0.7373 0.5083 0.7502; 0.7602 0.7492 0.5008", "P": "0.2332 0.4606 0.2892", "O": "0.1381 0.1679 0.1359; 0.1211 0.1552 0.3829; 0.1354 0.1437 0.6268; 0.1267 0.1573 0.8703; 0.1027 0.4522 0.2139; 0.1907 0.4099 0.4294; 0.0673 0.4085 0.6729; 0.1858 0.4201 0.9384; 0.1108 0.6906 0.1077; 0.0962 0.6612 0.3897; 0.1366 0.6411 0.6230; 0.1161 0.6417 0.8660; 0.0654 0.9282 0.2253; 0.1908 0.9202 0.4438; 0.0652 0.9110 0.6759; 0.1931 0.9036 0.9143; 0.3861 0.1270 0.1257; 0.3711 0.1062 0.3772; 0.3874 0.1048 0.6247; 0.3672 0.1084 0.8735; 0.3150 0.3604 0.2122; 0.4353 0.3375 0.4364; 0.3174 0.3374 0.6810; 0.4317 0.3450 0.9286; 0.3994 0.6265 0.1016; 0.3132 0.5850 0.3272; 0.3816 0.6031 0.5995; 0.3696 0.6054 0.8586; 0.3192 0.8558 0.1678; 0.4259 0.8287 0.4171; 0.3179 0.8368 0.6674; 0.4370 0.8461 0.9142; 0.6348 0.1515 0.1250; 0.6177 0.1449 0.3751; 0.6354 0.1434 0.6238; 0.6129 0.1462 0.8747; 0.5668 0.4102 0.1730; 0.6857 0.4049 0.4270; 0.5687 0.4071 0.6824; 0.6845 0.4128 0.9288; 0.6377 0.6498 0.1240; 0.5937 0.6342 0.3700; 0.6347 0.6393 0.6226; 0.6181 0.6477 0.8716; 0.5685 0.9120 0.1736; 0.6755 0.9064 0.4158; 0.5699 0.9067 0.6683; 0.6836 0.9143 0.9263; 0.8744 0.1258 0.1351; 0.8695 0.1130 0.3762; 0.8878 0.1076 0.6247; 0.8559 0.1228 0.8688; 0.8332 0.3596 0.1755; 0.9345 0.3481 0.4291; 0.8196 0.3426 0.6772; 0.9408 0.3453 0.9343; 0.8802 0.6119 0.1253; 0.8549 0.6152 0.3745; 0.8830 0.6079 0.6220; 0.8677 0.5979 0.8742; 0.8263 0.8557 0.1611; 0.9231 0.8498 0.4333; 0.8126 0.8439 0.6743; 0.9204 0.8276 0.9081"}}, "notes_on_the_results": {"doubts": ["Of the Hf and Zr that could have eight bonds in the tetragonal cell, fewer keep them in r²SCAN (60%) than in r²SCAN+rVV10 (87%). So that cell has distorted there, and part of the difference between the functionals is one of structure."]}, "run_times": ["one phase's search with PET-MAD, and its r²SCAN+rVV10 relaxations in our DFT code, 20 runs (96 atoms): 136 to 1,127 s each on 8 vCPUs (AMD EPYC, AMD EPYC 9755, Intel Xeon).", "tighter r²SCAN+rVV10 relaxations of the phases in our DFT code, 12 runs (96 atoms): 64 to 150 s each on 8 vCPUs (AMD EPYC 9755).", "r²SCAN+rVV10 single points in our DFT code, with a search for lower electronic states and Bader charges (96 atoms): 1,822 s on 8 vCPUs (AMD EPYC 9755).", "the phases, bands and saddle relaxed again in r²SCAN, in our DFT code, with steps from PET-MAD (96 atoms): 5,640 s on 8 vCPUs (AMD EPYC 9755).", "tighter r²SCAN relaxations of the phases in our DFT code (96 atoms): 260 s on 8 vCPUs (AMD EPYC 9755).", "r²SCAN single points in our DFT code, with a search for lower electronic states (96 atoms): 881 s on 8 vCPUs (AMD EPYC 9755).", "the phases, bands and saddle relaxed again in PBEsol, in our DFT code, with steps from PET-MAD (96 atoms): 3,576 s on 8 vCPUs (AMD EPYC 9755).", "tighter PBEsol relaxations of the phases in our DFT code (96 atoms): 282 s on 8 vCPUs (AMD EPYC 9755).", "PBEsol single points in our DFT code, with a search for lower electronic states (96 atoms): 279 s on 8 vCPUs (AMD EPYC 9755).", "the phases, bands and saddle relaxed again in LDA, in our DFT code, with steps from PET-MAD (96 atoms): 3,387 s on 8 vCPUs (AMD EPYC 9755).", "tighter LDA relaxations of the phases in our DFT code (96 atoms): 159 s on 8 vCPUs (AMD EPYC 9755).", "LDA single points in our DFT code, with a search for lower electronic states (96 atoms): 211 s on 8 vCPUs (AMD EPYC 9755).", "HSE06 single points in our DFT code, with a search for lower electronic states (96 atoms): 74 s on one H100.", "r²SCAN+rVV10 single points in our DFT code, with a search for lower electronic states, 2 runs (96 atoms): 260 to 311 s each on 8 vCPUs (AMD EPYC 9755)."]}